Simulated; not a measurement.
{"formula": "PdZr2Se6", "space_group": "C2/m", "property": "electric field gradients and quadrupole couplings", "method": {"name": "r²SCAN+rVV10", "program": "dft", "known_error": "In our tests on 74 crystals, 83 quadrupole couplings of various elements lay typically 10% from the measured ones, and within 25% four times in five, though small ones can be far off."}, "notes": ["The gradients are for atoms at rest. Vzz is the tensor's principal value of largest size. A coupling is the size of eQVzz/h, for the isotope's tabulated quadrupole moment Q (Stone, IAEA, INDC(NDS)-0833, 2021). A site's number counts its element's sites in the structure's order."], "caution": "Some of these results are doubtful; see the notes after them.", "structure": {"cell": {"a": 13.202, "b": 3.597, "c": 10.381, "beta": 119.81}, "sites": [["Pd", "2a", 0, 0, 0], ["Zr", "4i", 0.3168, 0, 0.7017], ["Se", "4i", 0.0078, 0, 0.2416], ["Se", "4i", 0.2126, 0, 0.1214], ["Se", "4i", 0.3518, 0, 0.4571]], "relaxed_in": "r²SCAN+rVV10", "starting_structure": "a calculated one from the Alexandria database"}, "values": {"sites": {"Pd": {"Vzz_1e21_V_per_m2": null}, "Zr": {"Vzz_1e21_V_per_m2": 5.17, "asymmetry": 0.36, "Vzz_axis": "at 52° to its shortest bond (to Se)", "isotope": "91Zr", "quadrupole_coupling_size_MHz": 22.0, "highest_NQR_line_MHz": 6.44}, "Se1": {"Vzz_1e21_V_per_m2": -21.0, "asymmetry": 0.86}, "Se2": {"Vzz_1e21_V_per_m2": 21.9, "asymmetry": 0.39}, "Se3": {"Vzz_1e21_V_per_m2": 22.6, "asymmetry": 0.1}}}, "ground_state": {"method": "r²SCAN+rVV10", "program": "dft", "energy_above_hull_meV_per_atom": 125, "magnetic_order": "none"}, "notes_on_the_results": {"notes": ["In 10²¹ V/m², Vzz comes out as +3.06 (asymmetry 0.10) at Pd. That isn't given as a value, since it's what is left of large parts that cancel, on which our codes have disagreed.", "At Se1, Se2 and Se3, a coarser mesh of k-points may change the gradient by up to a quarter, or by 0.04 × 10²¹ V/m² where it is small.", "Where the asymmetry is near 1, Vzz's sign and axis say little."]}, "run_times": {"this_property": ["r²SCAN+rVV10 single point with electric field gradients, 2 runs (9 atoms): 19 s (864 k-points) and 62 s (2,100 k-points) on 16 vCPUs."]}}